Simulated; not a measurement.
{"formula": "V3Rh3Pt2", "space_group": "Pmmm", "property": "magnetic ground state among collinear orders", "method": {"name": "r²SCAN", "program": "dft", "known_error": "On metals of V to Ni other than oxides and halides in our tests, it told rightly whether a magnet has a net moment or is an antiferromagnet in 82 of 96, made strong magnets' net moments 14% too large on average, and gave moments to 13 of 22 that have no magnetic order. Its competing phases and elements may have used any of our builds. Put on one zero, their energies agreed within 0.13 meV per atom in nine of ten, but about one magnetic run in fifty ended in another state."}, "notes": ["The moments are spins alone, and a site's is that within a sphere whose radius is about 0.4 of its atom's shortest bond.", "A label such as V1 counts that element's sites, in the structure's order.", "The values with spin–orbit coupling rest on a further run, with no atom moved and the spins started along c. All the others leave it out.", "Plain r²SCAN's moments in the antiferromagnetic metals that we tested were about right where the measured ones are large, but 1 to 2 μB too high where those are about 2 μB or less. Plain r²SCAN also gives moments, small or large, to many metals that have no magnetic order."], "caution": "Some of these results are doubtful; see the notes after them.", "structure": {"cell": {"a": 3.8, "b": 3.828, "c": 7.647}, "sites": [["V", "1a", 0, 0, 0], ["V", "2r", 0, 0.5, 0.2574], ["Rh", "1c", 0, 0, 0.5], ["Rh", "1f", 0.5, 0.5, 0], ["Rh", "1h", 0.5, 0.5, 0.5], ["Pt", "2s", 0.5, 0, 0.2482]], "relaxed_in": "r²SCAN", "starting_structure": "a calculated one from the Alexandria database"}, "values": {"magnetic_order": "antiferromagnetic", "kind_of_order_is_decided_in_this_method": true, "net_moment_μB_per_formula_unit": 0.0, "site_moments_μB": {"V1": [1.4, -1.4], "V2": [0.95, -0.95], "Rh1": [0.04, -0.04]}, "with_spin_orbit": {"sizes_of_spin_moments_μB": {"V": {"from": 0.92, "to": 1.4}}}, "without_it_on_the_same_k_points": {"sizes_of_spin_moments_μB": {"V": {"from": 0.94, "to": 1.41}}}, "list_of_orders": [{"order": "the ground state's order (spins opposed in half of the V1–V2 pairs at 2.72 Å, all of the V2–V2 pairs at 3.74 Å, all of the V1–V1 pairs at 3.80 Å and all of the V2–V2 pairs at 3.88 Å)", "energy_meV_per_magnetic_atom": -7.0}, {"order": "spins opposed in half of the V1–V2 pairs at 2.72 Å, all of the V2–V2 pairs at 3.74 Å, all of the V1–V1 pairs at 3.80 Å and none of the V2–V2 pairs at 3.88 Å", "energy_meV_per_magnetic_atom": -5.1}, {"order": "spins opposed in half of the V1–V2 pairs at 2.72 Å, none of the V2–V2 pairs at 3.74 Å, all of the V1–V1 pairs at 3.80 Å and none of the V2–V2 pairs at 3.88 Å (0.6 to 1.1 μB on V)", "energy_meV_per_magnetic_atom": -0.4}, {"order": "spins opposed in all of the V1–V2 pairs at 2.72 Å, none of the V2–V2 pairs at 3.74 Å, none of the V1–V1 pairs at 3.80 Å and none of the V2–V2 pairs at 3.88 Å (0.5 to 1.2 μB on V)", "energy_meV_per_magnetic_atom": 0}]}, "ground_state": {"method": "r²SCAN", "program": "dft", "energy_above_hull_meV_per_atom": 37}, "notes_on_the_results": {"notes": ["By their coarse meshes of k-points, the list's energies can be several meV off.", "Spins are opposed in half of the V1–V2 pairs at 2.75 Å and in all of the V2–V2 pairs at 3.71 Å. The spins form alternating (112) layers, 2.2 Å apart.", "This is the lowest state found from 18 collinear starts. The list's distances and energies, per V, are from rougher runs with fewer k-points, on the structure relaxed from parallel spins. With the two compared states relaxed and with the full k-points, this state lies 9.6 meV per V below the state that parallel spins led to. Some spins of a parallel start turned over by themselves, so there is no relaxed parallel state to compare with. The list leaves out further states, from +0.6 up.", "In its magnetic order, a distortion strains the crystal by up to 0.2% and shifts atoms by up to 0.01 Å, which is averaged out in the structure that is given."]}}